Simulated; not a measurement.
{"formula": "Ag10Si4O13", "space_group": "P-1", "property": "point defect", "of": {"defect": "Sr on Ag's site", "site": ["Ag", "2i", 0.2131, 0.1654, 0.5626]}, "method": {"name": "HSE06 supercell at one k-point, with the atoms held where r²SCAN left them after a search in PBEsol, and corrected for its size", "program": "VASP 6.6.1, with our DFT code for the band gap and the permittivities, and pydefect 0.10.1 for the correction"}, "notes": ["Only the nearest neighbours are listed, so longer bonds may be left out.", "A shallow level's depth isn't the hybrid's own, since the model takes its mass and permittivity from the study in r²SCAN.", "The remaining notes are on the crystal's structure and ground state.", "r²SCAN puts Cu's and Ag's filled d levels too high, so such a compound's gap is typically 0.8 to 1.5 eV too narrow, and can close."], "caution": "Some of these results are doubtful; see the notes after them.", "values": {"host_band_gap_eV": 1.63, "stable_charges": [1, 0], "transition_levels": [{"charges": "+1/0", "above_valence_band_eV": 1.58, "below_conduction_band_eV": 0.05, "kind": "shallow donor"}]}, "structure": {"cell": {"a": 7.996, "b": 9.211, "c": 11.367, "alpha": 112.49, "beta": 98.25, "gamma": 101.56}, "sites": [["Ag", "2i", 0.0114, 0.1968, 0.076], ["Ag", "2i", 0.1231, 0.5983, 0.1341], ["Ag", "2i", 0.1678, 0.7192, 0.4202], ["Ag", "2i", 0.1539, 0.4058, 0.4205], ["Ag", "2i", 0.2131, 0.1654, 0.5626], ["Ag", "2i", 0.3208, 0.3695, 0.9295], ["Ag", "2i", 0.3049, 0.0693, 0.0606], ["Ag", "2i", 0.3836, 0.7673, 0.0431], ["Ag", "2i", 0.4269, 0.8691, 0.3282], ["Ag", "2i", 0.4297, 0.267, 0.4076], ["Si", "2i", 0.0716, 0.966, 0.2499], ["Si", "2i", 0.2159, 0.577, 0.7451], ["Si", "2i", 0.2637, 0.9106, 0.7344], ["Si", "2i", 0.4464, 0.5118, 0.2511], ["O", "2i", 0.0158, 0.791, 0.1226], ["O", "2i", 0.1093, -0.005, 0.7082], ["O", "2i", 0.1154, 0.4093, 0.6166], ["O", "2i", 0.1572, 0.7287, 0.7216], ["O", "2i", 0.1691, 0.5797, 0.8793], ["O", "2i", 0.1768, 0.1185, 0.2231], ["O", "2i", 0.1893, 0.9588, 0.376], ["O", "2i", 0.2745, 0.4215, 0.1271], ["O", "2i", 0.3675, 0.8872, 0.6208], ["O", "2i", 0.3894, 0.5578, 0.3892], ["O", "2i", 0.3914, 0.0143, 0.8809], ["O", "2i", 0.4311, 0.6176, 0.7606], ["O", "2i", 0.4318, 0.3268, 0.7556]], "relaxed_in": "r²SCAN", "starting_structure": "a measured one from the Crystallography Open Database"}, "ground_state": {"method": "r²SCAN", "program": "our DFT code", "energy_above_hull_meV_per_atom": 23, "magnetic_order": "none"}, "notes_on_the_results": {"notes": ["Charges from +1 to −1 were calculated, in a supercell of 108 atoms whose images lie 10.9 Å apart. There, at one mean-value k-point, away from Γ, VASP relaxed twelve defect structures with PBEsol, and then, with r²SCAN, the best at each charge that the defect held. A relaxation stops, often at its first step in the second functional, once it is predicted to gain under 4 meV more in the first or 8 meV in the second, and that gain is counted. One that runs out of steps may have up to 50 meV left. The size correction (after Kumagai and Oba) uses a static permittivity of 9.8 to 15.2 by axis. Of three sites it is on the one that is lowest at a charge of +1, by 0.52 and 0.98 eV in PBEsol. Its other charges were started only there, and on another site its levels may differ. Of the ten sites that Ag has, only three were calculated.", "VASP then ran HSE06 on two of the defect's structures and on the perfect cell, with the atoms held. Those are the states that were stable in r²SCAN or might become so, and the hybrid hasn't tested any other charge. The valence-band top is the perfect cell's highest level, moved by r²SCAN's step from its k-point to the true top, and the gap of 1.6 eV is HSE06's by our DFT code.", "As the Fermi level rises through the gap, the defect's charge goes from +1 to 0. (+1/0) is shallow: no deeper state of its electron was found, and a hydrogen-like model with a calculated band mass of 0.52 free-electron masses binds it by roughly 0.052 eV. No negative state was found to be stable in the gap.", "Counting from the valence-band top, the study from r²SCAN's energies, in the same gap, has (+1/0) shallow, about 0.052 eV from the conduction-band bottom by a hydrogen-like model.", "At a charge of +1, it has 6 O at 2.39 to 2.89 Å, where Ag had 3 O at 2.19 to 2.41 Å, and lies 0.6 Å off the site.", "In HSE06 some of the charge is in a band at a charge of 0, so that state is left out.", "At a charge of −1 the extra electrons spread widely from each of the search's usual starting structures that settled in PBEsol, whose conduction band lies too low. So four distorted starting structures were relaxed again at a k-point where that band lies 0.38 eV higher. None gave a settled structure with those electrons localised in the gap. A DX centre isn't ruled out.", "These further numbers aren't settled. A state at a charge of 0 isn't counted, since some of the charge is in a band. If it is counted, then by HSE06's own states, at +1 and 0, (+1/0) lies 0.84 eV inside the conduction band. The energy of so spread an electron depends on the cell. At its one k-point, the perfect crystal's lowest empty level lies 0.50 eV above the conduction-band bottom, and the electron gains up to 0.09 eV by exchange with itself.", "The remaining notes are on the crystal's structure and ground state.", "The crystal's relaxation moved far from the starting structure."], "on_the_method": {"known_error": "Twenty donors' levels were 0.13 eV from measured ones on average, but the eight deeper than 0.1 eV were 0.3 off and the worst 1.2."}}, "run_times": {"this_property": ["Our DFT code, r²SCAN single point (54 atoms, 18 k-points): 15 s on 16 vCPUs (AMD EPYC).", "Our DFT code, HSE06 single point with band energies (54 atoms, 12 k-points, bands at 1 k-point): 7.5 min on 32 vCPUs (AMD EPYC).", "Our DFT code, r²SCAN single point with band energies (54 atoms, 36 k-points, bands at 4 k-points): 28 s on 16 vCPUs (AMD EPYC).", "Our DFT code, r²SCAN DFPT Γ-point phonons, permittivity and Born charges with their ground state (54 atoms, 60 k-points, further k-points of its own for the field's response): 61 min on 16 vCPUs (AMD EPYC).", "pydefect, finite-size charge corrections, 12 runs: 2 to 4 s each on 4 vCPUs (Intel Xeon), summing to 27 s.", "Its runs, timed or not, include those on the perfect crystal, and the semilocal search for the defect's structures."]}}